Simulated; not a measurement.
{"material": "amorphous SiO₂/largely crystalline HfO₂ with an oxide layer of 75% B and 25% Li", "family": "dipole layers between amorphous silica and largely crystalline hafnia", "design": {"dopant": "Li", "codopant": "B", "share": 75}, "added_cations_1e14_per_cm2": {"B": 5.44, "Li": 1.81}, "method": "Learned potentials made this structure. NEP89 quenched the two films, and PET-MAD relaxed them, and then, with every mass set to 25 u, melted the middle of the stack at 5000 K, held it at 3200 K for 4.5 ps, cooled it to 1400 K in 9 ps and then to 100 K, and relaxed it. r²SCAN at 500 eV (PAW, Γ point, dipole correction) then relaxed it for up to 12 steps, towards 0.12 eV/Å. Atoms tagged 0 stayed where the potentials put them, and those tagged 2 moved as one body. The undoped stacks' and crystalline oxides' values were calculated beforehand in the DFT code, with the same PAW files. A threshold shift is the vacuum step of a blank, which is the same stack with a layer of HfO₂, less this stack's.", "check_against_measurements": "This method missed its check: for six elements, differences between mean shifts were 0.32 V off, where 0.25 was allowed and predicting no change gives 0.44. That supports a large change's direction, and not its size. The other quantities are unchecked. No measured shift was compared for B. No measured shift was compared for Li.", "limits": "There is no silicon channel, gate metal or fixed charge, and the layer was put at the interface by hand. The potentials have no explicit long-range electrostatics. PET-MAD's energies favour large dipoles more than r²SCAN's do, so it probably exaggerates differences between layers. The slab's free faces can set its gap. The melt's height is fixed by an assumed volume for each oxide, which the added thickness mostly repeats.", "note": "This is one small glass. Its step scatters from glass to glass by 0.6 to 1.2 V, depending on the layer, so only the mean of many is a prediction. A state's shares are as the DFT code divides it among the atoms, and another division would give other shares.", "zero_of_the_shifts": "The blank only adds HfO₂ to HfO₂, which should shift nothing, yet its vacuum step lies 0.26 ± 0.05 V from that of the stack with no layer, for an unknown cause. So the zero of these shifts is unsure by about that much, and those from the blank were mostly more negative than the measured ones.", "threshold_shift_of_all_cells_V": {"mean": -0.619, "standard_error": 0.096, "cells": 128, "mean_from_the_stack_with_no_layer": -0.355}, "r2SCAN": {"vacuum_step_hafnia_less_silica_eV": -1.496, "slab_gap_eV": 4.034, "highest_filled_state_shares": {"O": 0.95, "Si": 0.0, "Hf": 0.05, "B": 0.0, "Li": 0.0}, "lowest_empty_state_shares": {"O": 0.4, "Si": 0.0, "Hf": 0.6, "B": 0.0, "Li": 0.0}, "threshold_shift_V": 0.351, "largest_force_left_eV_per_angstrom": 0.58, "dopants": {"B": {"effective_coordination_number": 3.11, "oxygen_bond_angstrom": 1.382, "share_of_its_oxygens_on_Si": 0.31, "share_of_its_oxygens_on_Hf": 0.62}, "Li": {"effective_coordination_number": 2.51, "oxygen_bond_angstrom": 1.95, "share_of_its_oxygens_on_Si": 0.4, "share_of_its_oxygens_on_Hf": 1.0}}, "Si_O_Si_bridges": 43, "oxygens_on_one_Si": 10, "O_O_bonds": 0}, "structure_from_the_learned_potentials": {"cell_angstrom": [10.5, 10.5, 28.0], "elements": "O O O O O O O O O Si O O Si Si O Si Si Si O O O O O O O Si O O O O O Si O O O O O O O O O O Si Si Si O Si O O O Si O O O Si Si O O Si Si Si O Si O Si Si O O Si O Si Si O Hf O O Hf Hf Hf O O Hf Hf O O O O Hf O O O O Hf Hf Hf Hf Hf O O O O Hf Hf O O O Hf O Hf O O O Hf Hf O O Hf O O Hf O Hf O O O Hf Hf O O O O O O Hf O O O O O O O O O O O B O B B B O B O O O Li B Li O O O O", "tags": "011011101101010001010010001001110010000111001101111111010001000001001111211122121221111211221111112221122222122211212222221212211111221222121111111111111111111111", "positions_angstrom": [[2.528, 2.356, 7.605], [4.724, 7.033, 12.477], [2.604, 8.764, 12.832], [9.384, 2.866, 5.332], [2.76, 3.047, 12.052], [0.475, 4.485, 12.077], [8.025, 0.684, 11.983], [5.701, 1.542, 7.991], [4.168, 1.957, 10.116], [1.703, 7.684, 9.769], [9.777, 0.232, 5.602], [1.514, 6.265, 10.561], [1.121, 2.605, 8.379], [0.12, 1.616, 10.851], [4.651, 5.591, 5.063], [5.046, 5.304, 8.217], [5.757, 1.38, 6.378], [9.759, 9.44, 9.618], [10.267, 6.33, 7.418], [9.259, 2.392, 10.472], [6.161, 8.542, 7.72], [0.676, 4.146, 8.223], [8.347, 4.05, 14.452], [8.3, 8.687, 6.051], [2.06, 7.514, 8.203], [2.782, 2.344, 5.987], [2.923, 0.331, 11.734], [6.246, 7.569, 5.277], [6.214, 5.723, 7.185], [8.505, 9.021, 10.525], [0.174, 8.148, 9.67], [0.064, 5.629, 11.008], [2.756, 3.814, 5.299], [6.211, 10.37, 5.903], [6.747, 2.067, 10.183], [10.495, 1.789, 7.538], [9.468, 9.701, 8.057], [2.093, 6.323, 5.894], [4.251, 1.66, 5.765], [5.652, 8.683, 10.517], [1.288, 2.225, 9.917], [7.429, 6.966, 9.638], [6.706, 8.83, 6.223], [8.045, 3.649, 5.919], [5.791, 8.196, 12.094], [6.325, 2.759, 14.378], [3.29, 5.213, 5.881], [7.231, 7.454, 12.23], [0.472, 1.895, 12.411], [4.872, 6.639, 9.119], [3.649, 1.756, 11.621], [5.456, 4.02, 9.09], [5.763, 9.368, 13.234], [9.54, 6.725, 11.631], [1.117, 7.121, 6.932], [7.872, 2.144, 11.267], [1.428, 1.684, 5.338], [7.371, 4.934, 5.091], [9.78, 4.975, 8.184], [1.316, 3.274, 12.771], [6.162, 5.963, 5.58], [6.855, 2.518, 5.942], [9.676, 9.382, 6.486], [8.59, 4.231, 7.359], [10.389, 1.69, 5.906], [6.052, 7.774, 9.188], [3.717, 4.89, 7.412], [0.492, 8.458, 6.241], [5.796, 9.222, 14.904], [9.577, 5.16, 9.776], [5.472, 2.418, 9.308], [8.253, 7.479, 10.985], [3.33, 9.094, 22.937], [2.975, 4.092, 15.687], [9.462, 2.976, 18.594], [3.432, 2.715, 19.34], [1.581, 2.693, 22.507], [1.581, 7.942, 22.505], [8.625, 4.793, 18.388], [6.832, 6.653, 22.874], [2.139, 0.355, 18.493], [3.33, 5.278, 21.406], [5.081, 7.942, 22.506], [8.943, 9.927, 13.835], [8.053, 7.014, 18.052], [6.81, 4.841, 19.286], [7.226, 10.163, 19.263], [10.334, 0.029, 21.406], [1.565, 3.378, 14.352], [4.659, 3.76, 16.923], [10.328, 3.844, 22.93], [5.08, 9.409, 21.117], [1.688, 2.204, 18.784], [4.93, 3.894, 18.888], [0.93, 9.471, 17.793], [3.374, 7.322, 14.0], [6.015, 2.121, 16.402], [4.444, 8.388, 15.253], [10.332, 6.654, 22.873], [3.332, 1.404, 22.879], [1.581, 4.158, 21.115], [8.618, 7.396, 16.209], [9.182, 0.214, 15.656], [8.583, 9.413, 21.113], [1.583, 1.431, 20.925], [8.584, 6.684, 20.919], [8.581, 2.691, 22.5], [10.332, 9.096, 22.931], [8.188, 1.425, 18.785], [6.828, 3.842, 22.926], [5.078, 1.43, 20.919], [6.832, 1.403, 22.87], [8.664, 8.658, 19.11], [1.664, 6.493, 18.744], [5.081, 6.681, 20.922], [7.089, 8.263, 15.316], [5.079, 2.692, 22.5], [8.58, 4.161, 21.112], [8.586, 1.433, 20.917], [10.33, 5.278, 21.405], [1.583, 6.68, 20.922], [6.831, 0.026, 21.404], [9.931, 0.089, 19.129], [3.331, 3.845, 22.933], [4.942, 1.887, 12.636], [6.83, 5.278, 21.405], [3.331, 0.027, 21.411], [10.393, 5.404, 19.204], [3.33, 5.377, 19.226], [0.558, 0.223, 16.116], [3.918, 5.355, 14.444], [2.356, 8.123, 17.94], [1.584, 9.406, 21.113], [8.582, 7.944, 22.502], [6.252, 2.25, 18.445], [3.331, 6.653, 22.877], [10.331, 1.403, 22.877], [5.078, 4.159, 21.111], [9.01, 9.232, 17.065], [6.831, 9.094, 22.93], [1.773, 5.691, 16.688], [1.925, 2.835, 16.956], [1.546, 6.734, 14.558], [9.016, 5.351, 16.308], [8.472, 1.668, 14.104], [1.159, 6.626, 15.828], [0.063, 8.094, 19.087], [8.224, 4.343, 15.743], [8.463, 0.546, 13.239], [7.714, 2.964, 13.783], [2.604, 8.824, 10.46], [2.703, 9.46, 11.697], [5.888, 0.184, 15.616], [7.603, 3.238, 12.404], [7.4, 3.801, 16.668], [1.739, 1.586, 15.5], [5.066, 2.283, 13.92], [5.181, 5.278, 13.023], [7.992, 1.305, 16.783], [0.183, 7.49, 16.311], [4.15, 2.3, 14.931], [0.033, 0.082, 10.434]]}, "structure_after_r2SCAN": {"cell_angstrom": [10.5, 10.5, 28.0], "elements": "O O O O O O O O O Si O O Si Si O Si Si Si O O O O O O O Si O O O O O Si O O O O O O O O O O Si Si Si O Si O O O Si O O O Si Si O O Si Si Si O Si O Si Si O O Si O Si Si O Hf O O Hf Hf Hf O O Hf Hf O O O O Hf O O O O Hf Hf Hf Hf Hf O O O O Hf Hf O O O Hf O Hf O O O Hf Hf O O Hf O O Hf O Hf O O O Hf Hf O O O O O O Hf O O O O O O O O O O O B O B B B O B O O O Li B Li O O O O", "tags": "011011101101010001010010001001110010000111001101111111010001000001001111211122121221111211221111112221122222122211212222221212211111221222121111111111111111111111", "positions_angstrom": [[2.528, 2.356, 7.605], [4.381, 7.056, 12.472], [2.275, 8.922, 12.731], [9.384, 2.866, 5.332], [2.647, 3.166, 12.121], [0.369, 4.572, 12.088], [8.053, 0.788, 11.95], [5.701, 1.542, 7.991], [4.085, 2.09, 10.116], [1.649, 7.734, 9.755], [9.777, 0.232, 5.602], [1.444, 6.349, 10.618], [1.121, 2.605, 8.379], [0.004, 1.661, 10.81], [4.651, 5.591, 5.063], [5.046, 5.304, 8.217], [5.757, 1.38, 6.378], [9.671, 9.445, 9.631], [10.267, 6.33, 7.418], [9.182, 2.509, 10.433], [6.161, 8.542, 7.72], [0.676, 4.146, 8.223], [8.175, 4.009, 14.665], [8.3, 8.687, 6.051], [2.06, 7.514, 8.203], [2.782, 2.344, 5.987], [2.776, 0.451, 11.649], [6.246, 7.569, 5.277], [6.214, 5.723, 7.185], [8.404, 9.025, 10.524], [0.114, 8.17, 9.679], [-0.035, 5.718, 11.018], [2.756, 3.814, 5.299], [6.211, 10.37, 5.903], [6.658, 2.111, 10.258], [10.495, 1.789, 7.538], [9.468, 9.701, 8.057], [2.093, 6.323, 5.894], [4.251, 1.66, 5.765], [5.488, 8.659, 10.474], [1.232, 2.226, 9.921], [7.337, 6.97, 9.642], [6.706, 8.83, 6.223], [8.045, 3.649, 5.919], [5.529, 8.126, 12.042], [6.145, 2.844, 14.38], [3.29, 5.213, 5.881], [6.996, 7.438, 12.2], [0.352, 1.944, 12.366], [4.806, 6.636, 9.09], [3.525, 1.858, 11.607], [5.472, 4.029, 9.077], [5.467, 9.366, 13.108], [9.395, 6.763, 11.654], [1.117, 7.121, 6.932], [7.826, 2.257, 11.296], [1.428, 1.684, 5.338], [7.371, 4.934, 5.091], [9.78, 4.975, 8.184], [1.139, 3.318, 12.774], [6.162, 5.963, 5.58], [6.855, 2.518, 5.942], [9.676, 9.382, 6.486], [8.59, 4.231, 7.359], [10.389, 1.69, 5.906], [5.977, 7.777, 9.171], [3.717, 4.89, 7.412], [0.492, 8.458, 6.241], [5.511, 9.292, 14.755], [9.553, 5.216, 9.758], [5.436, 2.432, 9.309], [8.092, 7.501, 11.017], [2.487, 9.36, 23.019], [2.277, 4.335, 15.83], [8.806, 3.129, 18.754], [2.54, 2.977, 19.392], [0.738, 2.96, 22.589], [0.738, 8.209, 22.586], [7.851, 4.931, 18.559], [5.99, 6.919, 22.955], [1.24, 0.678, 18.545], [2.487, 5.545, 21.488], [4.238, 8.208, 22.587], [8.575, 9.942, 13.856], [7.312, 7.043, 18.167], [5.991, 5.032, 19.389], [6.426, 10.366, 19.343], [9.492, 0.295, 21.488], [1.184, 3.394, 14.374], [3.948, 3.968, 16.993], [9.486, 4.11, 23.012], [4.237, 9.675, 21.199], [0.755, 2.504, 18.847], [4.146, 3.991, 19.008], [0.043, 9.743, 17.937], [2.973, 7.563, 13.99], [5.483, 2.476, 16.422], [4.157, 8.54, 15.212], [9.489, 6.921, 22.955], [2.489, 1.67, 22.961], [0.739, 4.424, 21.197], [8.082, 7.437, 16.398], [8.131, 0.129, 15.715], [7.74, 9.679, 21.195], [0.74, 1.697, 21.007], [7.741, 6.95, 21.001], [7.738, 2.958, 22.582], [9.489, 9.362, 23.013], [7.493, 1.542, 18.849], [5.985, 4.108, 23.008], [4.235, 1.696, 21.001], [5.989, 1.669, 22.952], [7.797, 8.722, 19.27], [0.872, 6.752, 18.842], [4.238, 6.947, 21.003], [6.8, 8.343, 15.213], [4.236, 2.958, 22.582], [7.737, 4.427, 21.194], [7.744, 1.699, 20.999], [9.488, 5.544, 21.487], [0.741, 6.946, 21.003], [5.988, 0.292, 21.486], [9.14, 0.304, 19.283], [2.488, 4.111, 23.014], [4.79, 1.933, 12.643], [5.987, 5.544, 21.486], [2.488, 0.293, 21.492], [9.585, 5.626, 19.316], [2.493, 5.628, 19.338], [-0.501, 0.419, 16.321], [3.069, 5.53, 14.392], [1.543, 8.423, 18.155], [0.741, 9.673, 21.195], [7.739, 8.211, 22.583], [5.553, 2.485, 18.49], [2.488, 6.919, 22.958], [9.488, 1.669, 22.958], [4.236, 4.425, 21.192], [8.162, 9.298, 17.299], [5.989, 9.36, 23.012], [1.205, 5.964, 16.711], [1.049, 3.175, 17.016], [1.162, 7.498, 14.831], [8.578, 5.435, 16.504], [8.238, 1.694, 14.151], [0.674, 7.044, 15.988], [-0.802, 8.31, 19.252], [7.817, 4.459, 15.86], [8.322, 0.597, 13.245], [7.549, 2.994, 13.858], [2.534, 8.928, 10.38], [2.52, 9.593, 11.603], [5.827, 0.23, 15.43], [7.57, 3.317, 12.473], [6.753, 4.128, 16.672], [0.305, 2.07, 15.63], [4.908, 2.356, 13.92], [3.974, 5.182, 12.737], [7.364, 1.61, 16.844], [-0.427, 7.708, 16.555], [3.984, 2.41, 14.921], [-0.094, 0.125, 10.423]]}, "run_times": ["melt and quench of 2 cells with the learned potential PET-MAD, 64 runs (162 atoms): 2,270 to 5,914 s each on 4 vCPUs (AMD EPYC, Intel Xeon).", "r²SCAN relaxation, 128 runs (162 atoms): 100 to 643 s each on 16 vCPUs (AMD EPYC, Intel Xeon).", "HSE06 single point, 4 runs (162 atoms): 391 to 588 s each on 16 vCPUs (AMD EPYC)."]}